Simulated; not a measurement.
{"formula": "Sr2AuBi", "space_group": "Fm-3m", "property": "phonon spectrum", "method": {"name": "harmonic phonons by finite displacements in r²SCAN+rVV10", "program": "The DFT code for the forces and phonopy 4.13 for the interpolation, with our own scripts for the force constants and sums", "known_error": "In our tests of r²SCAN on insulators without moments, the highest optical frequency at Γ, without any longitudinal shift, was typically 1.3% from the measured one (91 crystals) and the entropy at 298 K 1.2% (62), with nine in ten within about 6 and 4%, but one soft polar mode was 30% too low."}, "notes": ["The force constants are from frozen waves at 8 distinct wavevectors, on a superlattice that is at least 22 Å across.", "The LO–TO splitting is from Born charges and ε∞ found by perturbation theory with r²SCAN.", "The optical frequencies at Γ are without the shift of the longitudinal modes.", "The sums over the modes are given whether or not the crystal survives to each temperature, and leave out anharmonicity and thermal expansion.", "An instability between the calculated wavevectors could be missed, as could a weak one to a uniform strain.", "The Debye temperature is that of a Debye spectrum with the same mean frequency, and can lie far from the usual one, which rests on the sound waves.", "The dispersion's lines are in the reciprocal axes of the conventional cell, and run from Γ up to the wave that doubles the primitive cell. A point with * is interpolated, which is least sure for the lowest branches, and can make a real mode imaginary. At ζ = 0 the longitudinal modes have their shift for that direction.", "The vibrations are calculated without spin–orbit coupling, which can shift them with such heavy atoms.", "The remaining notes are on the crystal's structure and ground state.", "Without spin–orbit coupling, the gap in r²SCAN+rVV10 of a compound of Pb, Bi or Po can be far wider than the real one, as it is in PbTe and Bi₂Te₃.", "With spin–orbit coupling a gap in r²SCAN+rVV10 is usually too narrow, so it needn't be nearer the real one than the gap without."], "structure": {"cell": {"a": 7.91}, "sites": [["Sr", "8c", 0.25, 0.25, 0.25], ["Au", "4a", 0, 0, 0], ["Bi", "4b", 0.5, 0.5, 0.5]], "relaxed_in": "r²SCAN+rVV10", "starting_structure": "a calculated one from the Materials Project"}, "values": {"has_imaginary_modes": false, "highest_frequency_cm-1": 151, "optical_frequencies_at_gamma_cm-1": [41, 41, 41, 102, 102, 102, 119, 119, 119], "highest_longitudinal_frequency_at_gamma_cm-1": 123, "frequencies_at_zone_boundary_cm-1": {"L": [31, 31, 35, 53, 53, 77, 97, 97, 101, 110, 119, 119], "X": [34, 34, 36, 44, 44, 68, 77, 77, 77, 129, 129, 151]}, "dispersion_cm-1": {"(ζ, 0, 0)": {"ζ = 0": [0, 0, 0, 41, 41, 41, 102, 102, 119, 119, 119, 123], "ζ = 1/4*": [15, 15, 28, 41, 41, 47, 96, 96, 113, 122, 122, 128], "ζ = 1/2": [27, 27, 33, 43, 43, 65, 87, 87, 98, 127, 127, 138], "ζ = 3/4*": [33, 33, 35, 44, 44, 74, 78, 81, 81, 129, 129, 146], "ζ = 1": [34, 34, 36, 44, 44, 68, 77, 77, 77, 129, 129, 151]}, "(ζ, ζ, 0)": {"ζ = 0": [0, 0, 0, 41, 41, 41, 102, 102, 119, 119, 119, 123], "ζ = 1/4*": [20, 24, 32, 42, 44, 52, 91, 109, 113, 114, 119, 128], "ζ = 1/2": [30, 31, 33, 47, 50, 73, 78, 100, 111, 115, 117, 126], "ζ = 3/4*": [33, 34, 34, 48, 57, 65, 71, 84, 96, 121, 126, 138], "ζ = 1": [34, 34, 36, 44, 44, 68, 77, 77, 77, 129, 129, 151]}, "(ζ, ζ, ζ)": {"ζ = 0": [0, 0, 0, 41, 41, 41, 102, 102, 119, 119, 119, 123], "ζ = 1/8*": [16, 16, 24, 42, 42, 43, 102, 102, 113, 119, 119, 126], "ζ = 1/4": [26, 26, 33, 45, 45, 56, 100, 100, 106, 119, 119, 122], "ζ = 3/8*": [30, 30, 34, 50, 50, 71, 97, 97, 103, 114, 119, 119], "ζ = 1/2": [31, 31, 35, 53, 53, 77, 97, 97, 101, 110, 119, 119]}}, "density_of_states": {"bin_width_cm-1": 10, "percent_of_modes": [0, 1, 4, 20, 10, 7, 4, 8, 7, 6, 6, 9, 13, 3, 1, 0]}, "mean_frequency_cm-1": 76, "mean_frequency_by_element_cm-1": {"Sr": 99, "Au": 33, "Bi": 70}, "debye_temperature_of_the_mean_frequency_K": 145, "widest_gap_cm-1": 0, "zero_point_energy_meV_per_atom": 14.0, "vibrational_free_energy_meV_per_atom": {"50 K": 11, "100 K": 0, "200 K": -38, "298 K": -88, "600 K": -286, "1000 K": -609}, "vibrational_entropy_J_per_K_mol_atoms": {"50 K": 13.9, "100 K": 27.7, "200 K": 43.9, "298 K": 53.7, "600 K": 71.0, "1000 K": 83.7}, "isochoric_heat_capacity_J_per_K_mol_atoms": {"50 K": 16.9, "100 K": 22.3, "200 K": 24.2, "298 K": 24.6, "600 K": 24.9, "1000 K": 24.9}, "isochoric_specific_heat_at_298_K_J_per_g_K": 0.169, "mean_on_site_force_constant_N_per_m": {"Sr": 55, "Au": 14, "Bi": 70}, "rms_displacement_along_one_axis_at_298_K_Å": {"Sr": 0.116, "Au": 0.188, "Bi": 0.11}, "rms_displacement_along_one_axis_at_0_K_Å": {"Sr": 0.047, "Au": 0.051, "Bi": 0.037}}, "ground_state": {"method": "r²SCAN+rVV10", "program": "dft", "energy_above_hull_meV_per_atom": 39, "magnetic_order": "none"}, "notes_on_the_results": {"notes": ["The zone's boundary is listed only where a wave doubles the cell. The softest mode there has 99% of its kinetic energy on Au, and moves the atoms mostly across the wavevector. Au moves furthest.", "The spectrum has no gap wider than 6 cm⁻¹."]}, "run_times": {"this_property": ["r²SCAN+rVV10 single point, 7 runs: from 10 s (4 atoms, 8×8×8 k-mesh) to 3.6 min (16 atoms, 128 k-points) on 4 vCPUs, summing to 10 min.", "r²SCAN+rVV10 single point, 10 runs: from 17 s (8 atoms, 256 k-points) to 63 s (16 atoms, 128 k-points) on 16 vCPUs, summing to 5.9 min.", "r²SCAN+rVV10 single point (16 atoms, 128 k-points): 4 s on one H100 GPU.", "r²SCAN DFPT permittivity and Born charges with their ground state (4 atoms, 7×7×7 k-mesh, 11×11×11 k-mesh for the density and further k-points of its own for the field's response): 1.7 min on 4 vCPUs (Intel Xeon Platinum 8259CL).", "phonopy, phonon spectrum and thermal properties from given force constants (4 atoms): 2 s on 4 vCPUs (AMD EPYC).", "phonopy, phonon density of states from given force constants (4 atoms): 3 s on 4 vCPUs (AMD EPYC).", "phonopy, phonon dispersion from given force constants (4 atoms): 2 s on 4 vCPUs (AMD EPYC).", "Together these used 2.4 vCPU-hours and 4 s of an H100."]}}